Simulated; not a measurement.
{"formula": "CaCoIr", "space_group": "Imma", "property": "band gap", "method": {"name": "HSE06, without phonons or spin–orbit coupling", "program": "dft", "known_error": "In our tests HSE06 closed several narrow gaps, of up to 0.3 eV, and an optical one of 0.75 eV. A zero can also be false where the real crystal has a lower symmetry."}, "notes": ["The remaining notes are on the crystal's structure and ground state.", "r²SCAN puts the magnetic metals Cr, Fe and Co too low in energy beside many of their compounds, so one that has been made can seem unstable, most of all where that element is among its competing phases.", "r²SCAN can give a metal moments that are too large, or that the real one lacks, and can choose the wrong order."], "values": {"band_gap_eV": 0.0}, "structure": {"cell": {"a": 5.301, "b": 5.379, "c": 7.114}, "sites": [["Ca", "4e", 0, 0.25, 0.627], ["Co", "4c", 0.25, 0.25, 0.25], ["Ir", "4a", 0, 0, 0]], "relaxed_in": "r²SCAN", "starting_structure": "a calculated one from the Alexandria database"}, "ground_state": {"method": "r²SCAN", "program": "dft", "energy_above_hull_meV_per_atom": 37, "band_gap_eV": 0.0, "band_gap_with_spin_orbit_eV": 0.0, "magnetic_order": "antiferromagnetic"}, "run_times": {"this_property": ["HSE06 single point with band energies (6 atoms, 180 k-points, bands at 6 k-points, spin-polarised): 50 s on 16 vCPUs (AMD EPYC).", "HSE06 single point (6 atoms, 180 k-points, spin-polarised): 53 s on 16 vCPUs (AMD EPYC).", "Together these used 27 vCPU-minutes."]}}